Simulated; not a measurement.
{"fragment": "Hf(HBr)(NH)Br", "formula": "HfH2NBr2", "face": "HfN(100)", "about": "Part of a network of reactions for the thermal atomic layer deposition of HfN on itself. The slab was cut from the crystal at rev-vdW-DF2's lattice (a = 4.529 Å), and is 6.9 Å thick, with its lowest 50% of atoms held and Hf and N outermost. In rev-vdW-DF2 it had the lowest surface energy of 6 endings with the film's own formula, of 6 low-index faces that aren't polar, each in its smallest cell. In rev-vdW-DF2's tests of this slab with Cl, CO and an adatom, a finer k-mesh than the energies' moved an energy of adsorption by up to 0.02 eV (1.1%), a wider cell (where the site was the same) by 0.01 eV (0.6%), and more held layers by 0.07 eV (3.0%), where the percentages are of those energies' mean size. Its low work function can bring the program's warning of density in the vacuum, but 7.5 Å more vacuum moved the energies of NH₃, NH₂ and Br by at most 0.001 eV (0.1% of their binding). Vibrations are taken on a rigid slab, so by the reduced mass the stretch of a bond to one of its N, other than H's, can be a quarter or more too low.", "method": "Plane-wave PAW DFT. rev-vdW-DF2 made the structures and vibrations, from starts that learned potentials proposed, and r²SCAN+rVV10, optB88-vdW and RPBE are single points on those structures. optB88-vdW is close kin to rev-vdW-DF2, so their agreement shows little, and RPBE has no dispersion, so it binds large fragments too weakly. A star marks what is adsorbed. Each fragment is alone in its cell on a clean face, where a film that grows is crowded and rough. Energies are electronic, with no zero-point energy unless they say so. The slab is Hf40N40, with its lowest 40 atoms held, in a cell of 1.03 nm² by 25 Å, with a dipole correction. Its k-mesh is 2×2 shifted for structures and 3×3 for energies, which are extrapolated from a Gaussian smearing of 0.2 eV. Each energy had a search for lower electronic states. rev-vdW-DF2's also tested for a magnet, and the other methods have spin only where it found one. Free molecules and solids were relaxed in rev-vdW-DF2 too, in cells and meshes of their own, and each method has one cutoff for them and the slab. Atoms count as bonded within 1.22 times the sum of their covalent radii plus 0.1 Å, and hollows of different stacking aren't told apart. Wavenumbers are with the slab held still, so by the reduced mass the stretch of a bond to one of its atoms is too low, by up to about half where that atom is much the lighter.", "search": "The learned potential PET-MAD relaxed 112 starts, which were made by docking it at random sites. It then tried 64 changes to the lowest. Another learned potential relaxed 144 more starts. DFT relaxed 2 of the proposed structures.", "known_errors": ["Against 9 binding energies of H, O and small molecules on Ru, Rh and Ir, derived from measurements, the mean absolute error was 0.33 eV (29% of the mean size) in rev-vdW-DF2, 0.49 (43%) in r²SCAN+rVV10, 0.33 (29%) in optB88-vdW and 0.29 (25%) in RPBE. In rev-vdW-DF2, all of them were too strong. RPBE's error is mostly that of NH₃ and two alkanes, which it binds too weakly or not at all. In rev-vdW-DF2, 7 differences between them of over 0.2 eV (0.61 on average) were 25% off, and 100% had the right sign. So rev-vdW-DF2 missed our pass mark (0.2 eV and 25%, with differences under 50% off and 85% right in sign). Trends between faces are barely tested. No measured case had a halogen, a precursor or a large ligand, or was on Mo or a compound.", "In all 26 whole reactions that were checked against tabulated enthalpies (of metal halides, carbonyls and RuO₄), all four methods put the way from the gaseous precursor to the film too far uphill, by a mean 1.6 to 1.9 eV a molecule (47% to 57% of the mean size). Their spread doesn't show this error, and how it's shared among the steps is unknown.", "A random 75 early fragments were searched again, about three times as hard and from another seed. In rev-vdW-DF2 that found a state over 0.1 eV lower (3% of a mean formation energy) in 6 of them, by at most 0.8 eV. The larger ones among them had had about 50 to 65 starts on PET-MAD, where later ones have 112."], "first_starts_that_became_something_else_on_PET-MAD": {"Hf(NH)Br2* + H*": 69, "HfH(NH)Br2*": 10, "Hf(NH2)Br2*": 7, "Hf(NH)Br* + Br* + H*": 1, "others": 1}, "formation_energy_eV": {"reaction": "Hf(solid) + 2 HBr(g) + NH3(g) → Hf(HBr)(NH)Br* + 1.5 H2(g)", "rev-vdW-DF2": -3.72, "r²SCAN+rVV10": -4.24, "optB88-vdW": -4.08, "RPBE": -2.58, "range": "1.66 eV, 45% of their mean size (0.52 eV without RPBE)", "signs": "agree"}, "in_rev-vdW-DF2": {"bonded": "Hf to 4 Hf and 1 N; Br to 1 Hf; N to 1 Hf", "bonds_to_the_slab_Å": {"Hf1–N(s)": [2.09], "Hf1–Hf(s)": [3.05, 3.17, 3.18, 3.21], "Br4–Hf(s)": [2.85], "N5–Hf(s)": [2.13]}, "own_bonds_Å": {"Hf1–Br2": 2.95, "Br2–H3": 1.44, "Hf1–Br4": 2.7, "Hf1–N5": 1.99, "N5–H6": 1.02}, "bader_charge_e": -0.56, "bader_charges_e": {"Hf1": 1.28, "Br2": -0.14, "H3": 0.14, "Br4": -0.72, "N5": -1.46, "H6": 0.34}, "work_function_eV": {"clean": 2.87, "with_it": 2.87}, "d_band_centre_of_the_bonded_atoms_when_clean_eV": 1.44, "largest_move_of_a_slab_atom_Å": 0.23, "wavenumbers_cm-1": "6 31 43 70 76 84 106 149 150 184 186 326 402 452 599 637 2430 3432", "poses_and_their_eV_above_it_on_the_structures_mesh": [["Hf to 4 Hf and 1 N; Br to 1 Hf; N to 1 Hf", 0.0], ["Hf to 4 Hf and 1 N; Br to 1 Hf; N to 1 Hf", 0.17]], "structure_Å": "Hf1 0.00 0.00 2.10; Br2 -0.12 -0.38 5.02; H3 0.49 0.81 5.55; Br4 1.16 2.34 2.78; N5 -0.89 -1.78 2.19; H6 -1.23 -2.48 2.85; Hf(s) 1.06 2.13 -0.05; Hf(s) 2.11 -1.00 -0.04; Hf(s) -2.07 1.10 -0.04; Hf(s) -1.02 -2.04 0.08; N(s) 0.01 0.03 0.01"}, "run_times": ["a search for a fragment's poses with the learned potential PET-MAD (86 atoms): 517 s on 16 vCPUs (AMD EPYC).", "relaxations with a learned potential, and not DFT (86 atoms): 26 s on one shared H100.", "rev-vdW-DF2 relaxation of a slab, 3 runs (80 to 86 atoms): 41 to 600 s each on 16 vCPUs (AMD EPYC, Intel Xeon).", "rev-vdW-DF2 single point on a slab, with a search for lower electronic states, 3 runs (80 to 86 atoms): 50 to 641 s each on 16 vCPUs (AMD EPYC, Intel Xeon).", "r²SCAN+rVV10 single point on a slab, with a search for lower electronic states, 2 runs (80 to 86 atoms): 185 to 275 s each on 16 vCPUs (AMD EPYC).", "optB88-vdW single point on a slab, with a search for lower electronic states, 2 runs (80 to 86 atoms): 68 to 272 s each on 16 vCPUs (AMD EPYC, Intel Xeon).", "RPBE single point on a slab, with a search for lower electronic states, 2 runs (80 to 86 atoms): 60 to 209 s each on 16 vCPUs (AMD EPYC, Intel Xeon).", "rev-vdW-DF2 force constants of an adsorbate by finite differences in the DFT code (86 atoms): 975 s on 16 vCPUs (Intel Xeon)."]}